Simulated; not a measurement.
{"step": "N–H + H′₂ → N–H′ + HH′", "site": "a dangling bond on N, backed by two Si and one Ga", "place": "1.3 Å into the amorphous Si₃N₄ from interface 1, the Ga face, (0001), of GaN under Si₃N₄", "stack": "Si₃N₄ on the polar faces of GaN", "series": ["the step X–H + H′₂ → X–H′ + HH′ (X is the site's own atom), at the dangling bonds in a stack of Si₃N₄ on the polar faces of GaN", "X–H + H′₂ → X–H′ + HH′ (X is the site's own atom), at the dangling bond that H154 leaves in a stack of Si₃N₄ on the polar faces of Al₀.₂₅Ga₀.₇₅N, and in stacks of the same bonding, by the channel's share of Al"], "model": "The clean cell has 292 atoms and is 11.5 × 11.5 Å in the plane. It repeats 12 Å of GaN and 11 Å of amorphous Si₃N₄, with no vacuum. In the plane the GaN has r²SCAN's lattice constant (a = 3.184 Å). The film is one small network of about 3.0 g/cm³, which stands in for the glass. 10% of its atoms are H, which its band edges and permittivity leave out. Interface 1 has 13 Ga–N bonds to the film. Interface 2 has seven N–Si bonds to the film, with three threefold N atoms left unbonded to it. Both faces' bonding was chosen by counting electrons, to fill every bond and to offset the crystal's polarisation. In r²SCAN the highest filled level, which lies mostly on N in the film, is 0.4 eV over the channel's valence edge. The cell has one twofold N atom, five fourfold N atoms and one fivefold Si atom. The cell is one of 48 networks that were annealed by switching bonds under a model of springs, with 21 H atoms on chosen sorts of site. The learned potential PET-MAD relaxed the lowest, and r²SCAN chose among eight for a low energy, a clean gap, a small field in the channel and a usual density. The cell was aged until 47 anneals and pushes with PET-MAD proposed nothing that r²SCAN put 0.01 eV lower. r²SCAN then relaxed its atoms and its period. A real interface has many local structures, and this is only one.", "method": "Plane-wave PAW DFT in our DFT code, with waves that fade out about a cutoff of 510 eV and end at 561, the one k-point (¼, ¼, ¼) and 0.01 eV of Gaussian smearing. A model of springs sketched routes for this step, with its possible partners and the sides from which they meet. A learned potential followed those, and proposed 2 routes. The meta-GGA r²SCAN took a single point at each one's top, and relaxed the ends of each, with all atoms free in a fixed lattice. It ran a climbing-image nudged elastic band of five inner images on 2 of them, and the one with about the lowest top is given, with a preference for the named bonds and for low ends. The screened hybrid HSE06 then relaxed that route's ends and band again. The values in the double range-separated hybrid HISS are single points on HSE06's structures. The values in r²SCAN+rVV10 and the GGA RPBE are single points on r²SCAN's structures. The periodic images of each stage's fitted dipole are removed by this study's own model of layered dielectrics. Every functional's start, top and end were solved with a search for lower electronic states. This is one step at one site of one model, and another mechanism can be lower. The energies have no vibrations, tunnelling or temperature.", "known_errors": "Against 10 measured activation energies of H₂'s reaction with dangling bonds and of the H's loss, with zero-point terms, HSE06 was 0.35 eV off on average (16% of their size). That missed our marks, but beat predicting no change between like cases. The others' mean misses were: HISS 0.36 eV (17%), r²SCAN 0.39 eV (18%). At the Si and Ge of a channel, its barriers counted from H₂ in the gas were on average 0.33 eV too low (21%), and its energies to free an H atom 0.48 eV too high (18%). Some of the measured barriers count from H₂ dissolved in the oxide, which could move that first error by 0.1 eV (6%) either way. Those are all in Si, SiGe, SiC or SiO₂, and no other material's, passivant's or step's energy was checked. In 162 cases drawn at random, a wider search from another seed found a top over 0.1 eV lower in r²SCAN for 11, by up to 1.05 eV (65% of its barrier). In 124 cases, VASP's r²SCAN barrier on the same structures differed by 0.01 eV on average (0.9%).", "notes": ["In HSE06 and r²SCAN the program warned that an end may lie above its minimum, which would make the barrier from it too low.", "In HSE06 the path passes a well of at least 0.98 eV, so it is more than one step, and only one of its tops was climbed.", "In HSE06 the path dips at least 0.94 eV under its end on that side of the top, so the barrier from that dip is higher.", "In r²SCAN the path passes a well of at least 0.63 eV, so it is more than one step, and only one of its tops was climbed.", "In r²SCAN the path dips at least 0.63 eV under its end on that side of the top, so the barrier from that dip is higher."], "conventions": "The reaction energy is the end's less the start's. Each is this route's own local minimum, with the reactants or the products side by side, and their lowest form can lie well under it. Atoms keep their numbers in the clean stack, but for added ones and the site's own H, which follow those, and z runs across the layers. Each near atom is given in one periodic image, so a bond may cross the cell's edge. An IAO charge is an atom's charge in our DFT code's intrinsic atomic orbitals.", "bonds_in_HSE06": {"broken": ["N153–H293", "H294–H295"], "formed": ["N153–H294", "H293–H295"]}, "barrier_eV": {"HSE06": 1.23, "HISS": 1.28, "r²SCAN": 1.16, "r²SCAN+rVV10": 1.17, "RPBE": 1.24}, "reverse_barrier_eV": {"HSE06": 1.23, "HISS": 1.28, "r²SCAN": 1.16, "r²SCAN+rVV10": 1.17, "RPBE": 1.23}, "reaction_energy_eV": {"HSE06": 0.0, "HISS": 0.0, "r²SCAN": 0.0, "r²SCAN+rVV10": 0.0, "RPBE": 0.0}, "eV over the neutral passivated site alone and H₂ in the gas": {"start": {"HSE06": 1.24, "HISS": 1.27, "r²SCAN": 1.2, "r²SCAN+rVV10": 1.09, "RPBE": 1.53}, "top": {"HSE06": 2.47, "HISS": 2.55, "r²SCAN": 2.36, "r²SCAN+rVV10": 2.25, "RPBE": 2.76}, "end": {"HSE06": 1.24, "HISS": 1.27, "r²SCAN": 1.2, "r²SCAN+rVV10": 1.09, "RPBE": 1.53}}, "agreement_of_the_functionals": {"spread_of_the_barrier": "0.12 eV, or 10% of HSE06's barrier", "all_give_the_reaction_energy_one_sign": true}, "paths": {"HSE06": {"distance_along_it_angstrom": [0.0, 2.07, 4.78, 7.44, 10.39, 12.37, 15.02], "uncorrected_energy_eV": [0.0, 1.23, 0.26, -0.3, 0.68, -0.94, 0.0], "lengths_angstrom": {"N153–H293": [1.03, 1.34, 2.93, 3.76, 2.51, 3.44, 2.46], "N153–H294": [2.46, 2.22, 2.83, 4.45, 1.69, 1.02, 1.03], "H293–H295": [1.78, 1.57, 2.03, 2.28, 1.91, 2.2, 0.75], "H294–H295": [0.75, 0.98, 2.13, 2.64, 1.89, 1.97, 1.78]}}, "r²SCAN": {"distance_along_it_angstrom": [0.0, 2.16, 4.88, 7.56, 10.68, 12.76, 15.24], "uncorrected_energy_eV": [0.0, 1.17, 0.3, -0.21, 0.38, -0.63, 0.0], "lengths_angstrom": {"N153–H293": [1.03, 1.35, 2.92, 3.77, 2.69, 3.23, 2.48], "N153–H294": [2.48, 2.22, 2.83, 4.43, 2.65, 1.03, 1.03], "H293–H295": [1.8, 1.57, 2.03, 2.27, 2.06, 2.27, 0.75], "H294–H295": [0.75, 0.97, 2.14, 2.59, 1.94, 1.92, 1.8]}}}, "hydrogen's_vibrations_in_r²SCAN": {"moving_atoms_with_all_others_held": ["H293", "H294", "H295"], "harmonic_modes_per_cm": {"start": [498, 562, 727, 770, 946, 988, 1112, 3213, 4188], "top": ["1198i", 544, 792, 1244, 1264, 1311, 1346, 2008, 2268], "end": [497, 559, 721, 767, 945, 986, 1111, 3215, 4194]}, "zero_point_energy_to_add_eV": {"barrier": {"H": -0.138, "D": -0.098}, "reverse_barrier": {"H": -0.137, "D": -0.097}, "reaction_energy": {"H": 0.0, "D": 0.0}}}, "rates": {"about": "Estimates as (kT/h) exp(−barrier/kT), with any zero-point term above, and with no entropy or tunnelling. They are for atoms that already lie as at that end, so the supply of a reactant isn't in them. A barrier under 0.15 eV has none, nor has a path with no top between its ends, or an end that is held or that lies over a dip. The isotope ratio is from the harmonic partition functions of the modes above. An error of 0.1 eV is a factor of 18 at 125 °C, and of 6 at 400 °C.", "forward at 125 °C": {"log10_per_second": {"HSE06": -0.9, "HISS": -1.5, "r²SCAN": 0.0, "r²SCAN+rVV10": -0.1, "RPBE": -1.0}, "spread_in_decades": 1.5, "rate_over_that_with_D_for_every_moving_H": 4.3}, "forward at 400 °C": {"log10_per_second": {"HSE06": 5.0, "HISS": 4.6, "r²SCAN": 5.5, "r²SCAN+rVV10": 5.4, "RPBE": 4.9}, "spread_in_decades": 0.9, "rate_over_that_with_D_for_every_moving_H": 2.8}}, "electrons_in_HSE06": {"gap of GaN, eV": 3.21, "start": {"iao_charges": {"H293": 0.31, "H294": 0.03, "H295": 0.0, "N153": -0.89}}, "top": {"iao_charges": {"H293": 0.2, "H294": -0.16, "H295": 0.22, "N153": -0.96}, "localised orbitals over the valence edge of GaN": [{"eV": 0.71, "spin": "both", "filling": 1.0, "largest_shares": {"N153": 0.17, "H294": 0.16, "N241": 0.12, "N290": 0.09}}]}, "end": {"iao_charges": {"H293": 0.03, "H294": 0.31, "H295": 0.0, "N153": -0.89}}}, "ends_in_HSE06": {"start": [{"atom": "H293", "bonds_angstrom": {"N153": 1.026}}, {"atom": "H294", "bonds_angstrom": {"H295": 0.752}}, {"atom": "H295", "bonds_angstrom": {"H294": 0.752}}, {"atom": "N153", "bonds_angstrom": {"H293": 1.026, "Si200": 1.84, "Si218": 1.87, "Ga144": 2.112}, "bond_angles_degrees": [96.5, 101.1, 103.9, 113.2, 116.1, 120.7]}], "end": [{"atom": "H293", "bonds_angstrom": {"H295": 0.752}}, {"atom": "H294", "bonds_angstrom": {"N153": 1.026}}, {"atom": "H295", "bonds_angstrom": {"H293": 0.752}}, {"atom": "N153", "bonds_angstrom": {"H294": 1.026, "Si200": 1.84, "Si218": 1.87, "Ga144": 2.112}, "bond_angles_degrees": [96.4, 101.1, 103.9, 113.2, 116.1, 120.7]}]}, "near_atoms_in_HSE06_angstrom": {"start": {"H295": [-0.29, -0.1, -1.59], "H294": [-1.0, -0.32, -1.48], "N241": [0.28, 0.79, 0.86], "H293": [0.33, -1.58, -0.83], "H160": [-0.29, 1.77, -1.56], "Si201": [1.17, 1.7, -0.52], "N272": [1.76, 0.35, -1.49], "N153": [0.11, -2.5, -1.25], "N289": [2.65, -0.95, 0.9], "N240": [-2.49, -1.42, -1.01], "Si229": [-3.07, -0.57, 0.27], "Si218": [-1.57, -2.85, -0.51], "N269": [-1.13, -3.1, 1.17], "Ga137": [-0.81, 1.35, -3.21], "Ga144": [0.02, -1.83, -3.25], "N132": [0.39, -0.01, -3.92], "Si200": [1.57, -3.54, -0.81], "N284": [1.76, -3.48, 0.9], "Ga142": [-3.01, -1.03, -2.99], "N238": [3.05, -2.86, -1.42], "N121": [-2.61, 0.79, -3.7], "N131": [1.33, -3.06, -3.93], "N290": [1.1, -5.04, -1.42]}, "top, those over 0.1 Å from the start": {"H295": [0.0, 0.0, 0.0], "H294": [-0.34, -0.43, -0.81], "H293": [0.02, -1.29, -0.9], "H160": [-0.67, 1.51, -1.58], "Si201": [1.39, 1.81, -0.43], "N272": [1.84, 0.51, -1.46], "N153": [0.07, -2.55, -1.33], "Ga137": [-0.88, 1.3, -3.15]}, "end, those over 0.1 Å from the start": {"H294": [0.33, -1.58, -0.84], "H293": [-1.0, -0.32, -1.47]}}, "other_routes_in_r²SCAN": ["Its top lies 0.22 eV under the given one's, and in it N272–H293 also breaks and N153–H293 doesn't change as named."], "run_times": ["r²SCAN relaxation in our DFT code (292 atoms): 60 s on 16 vCPUs (AMD EPYC).", "r²SCAN single point with a search for lower states in our DFT code, 4 runs (292 to 294 atoms): 124 to 429 s each on 16 vCPUs (AMD EPYC, Intel Xeon).", "sketches of the reaction's routes from a model of springs: 3 s on 2 vCPUs (Intel Xeon).", "searches for saddles and their ends with a learned potential, and not DFT (294 atoms): 97 s on one shared H100.", "r²SCAN single point in our DFT code, 2 runs (294 atoms): 66 to 87 s each on 16 vCPUs (AMD EPYC, AMD EPYC 9755).", "r²SCAN relaxation of a reaction's end in our DFT code, 6 runs (294 atoms): 90 to 324 s each on 16 vCPUs (AMD EPYC, Intel Xeon).", "r²SCAN elastic band in our DFT code, 2 runs (294 atoms): 1,378 to 2,213 s each on 16 vCPUs (AMD EPYC, Intel Xeon).", "HSE06 relaxation in our DFT code (292 atoms): 520 s on 16 vCPUs (AMD EPYC).", "HSE06 single point with a search for lower states in our DFT code (292 atoms): 599 s on 32 vCPUs (AMD EPYC).", "HSE06 relaxation of a reaction's end in our DFT code, 2 runs (294 atoms): 19 to 28 s each on one H100.", "HSE06 elastic band in our DFT code (294 atoms): 234 s on one H100.", "HSE06 single point with a search for lower states in our DFT code, 3 runs (294 atoms): 38 to 46 s each on one H100.", "HISS single point with a search for lower states in our DFT code, 3 runs (294 atoms): 56 to 64 s each on one H100.", "HISS single point with a search for lower states in our DFT code (292 atoms): 620 s on 32 vCPUs (AMD EPYC).", "RPBE single point with a search for lower states in our DFT code, 4 runs (292 to 294 atoms): 90 to 451 s each on 16 vCPUs (AMD EPYC, Intel Xeon).", "r²SCAN+rVV10 single point with a search for lower states in our DFT code, 4 runs (292 to 294 atoms): 124 to 338 s each on 16 vCPUs (AMD EPYC, Intel Xeon).", "r²SCAN displacements of hydrogen in our DFT code, 3 runs (294 atoms): 900 to 3,797 s each on 16 vCPUs (Intel Xeon)."]}